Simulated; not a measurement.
{"formula": "RbBr", "space_group": "Fm-3m", "property": "the elastic constants, and the bulk, shear and Young's moduli", "method": {"name": "small strains, starting from the crystal as relaxed in optB86b-vdW", "program": "VASP 6.6.1", "run_in": "optB86b-vdW", "as_run": ["VASP strained the relaxed crystal, in optB86b-vdW."], "in_general": "The cell is strained slightly along each independent direction, its atoms are relaxed, and the elastic constants are read from the stresses, in the ground state's own method and magnetic order. The moduli are Hill's means for a dense polycrystal at 0 K. They say how a perfect crystal gives at first, and nothing of when it yields or breaks. Our DFT code, VASP or ABINIT gives the forces and stresses, and our own scripts fit the constants to them. Outside our DFT code they also relax the atoms, and they correct VASP's stress for its cutoff."}, "notes": ["VASP strained the relaxed crystal, in optB86b-vdW."], "caution": "Some of these results are doubtful; see the notes after them.", "values": {"bulk_modulus_in_GPa": 15, "shear_modulus_in_GPa": 7, "Young's_modulus_in_GPa": 18}, "structure": {"cell": {"a": 6.859}, "sites": [["Rb", "4a", 0, 0, 0], ["Br", "4b", 0.5, 0.5, 0.5]], "relaxed_in": "optB86b-vdW", "starting_structure": "a measured one from the Crystallography Open Database"}, "notes_on_the_results": {"notes": ["Elastic constants in GPa (atoms relaxed under strains of about 1%): C₁₁ = 38.5, C₁₂ = 3.1, C₄₄ = 3.5.", "A polycrystal, by Hill's mean: bulk modulus 14.9 GPa, shear modulus 7.1 GPa, Young's modulus 18.4 GPa, Poisson's ratio 0.29. The crystal is so anisotropic that the mean is only a rough guide, since Reuss's and Voigt's bounds put the shear modulus between 5.1 and 9.2 GPa."]}, "run_times": {"this_calculation": ["The learned potential PET-OMat, finite-difference Hessian to precondition DFT's relaxation, 2 runs (2 atoms): 1 s each on 4 vCPUs (AMD EPYC).", "VASP, optB86b-vdW relaxation in a fixed cell for the elastic constants, 2 runs (2 atoms, 6×6×6 k-mesh, 1 step): 16 to 19 s each on 16 vCPUs (AMD EPYC).", "Together these used 9.5 vCPU-minutes."]}}